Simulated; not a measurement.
{"formula": "SrAlGeH", "space_group": "P3m1", "property": "lattice thermal conductivity", "of": {"temperature_K": 300}, "method": {"name": "the phonons' Boltzmann equation with three-phonon, four-phonon and isotope scattering, and wave-like tunnelling between branches, on forces from r²SCAN", "program": "Our DFT code, phono3py 4.13 and FourPhonon 1.3, with our own scripts for the force constants", "known_error": "In our test of r²SCAN near 300 K on 44 crystals that are bonded in three dimensions, it lay typically 13% above single crystals' measured values and 50% above polycrystals', and one in ten was off by a factor of 2. None of those was a metal or a magnet, or held hydrogen."}, "notes": ["The crystal is taken as perfectly ordered, and any mixing of its elements on one kind of site, as in a solid solution, would usually lower the conductivity, and greatly if their masses differ widely.", "The conductivity is a mean over directions, for the perfect lattice as it is at 0 K, whether or not that survives to this temperature.", "The force constants were fitted to the forces in 150 randomly displaced supercells, with Born charges found by perturbation theory in our DFT code with r²SCAN.", "The strongest bonds set the cubic forces' share, which says little of a loosely held atom.", "The carriers' medians are weighted by the heat that each mode carries, and that of the free path needn't be the product of the other two. These medians follow whichever modes still carry the heat, so more scattering can raise them.", "Branches are counted from the lowest at each wavevector.", "The phonons' mesh has 3,757 wavevectors, and a listed mode's share of the heat is that of all its equivalent wavevectors together. The modes nearest Γ also stand for the longer waves that the mesh misses, so their shares, and those of the lowest frequencies, depend on the mesh.", "Tunnelling between branches is in the conductivity, and is left out of the shares of the heat and of the medians.", "The grains' walls are taken to scatter every phonon. The values by axis within one grain include tunnelling.", "Hydrogen's zero-point motion is large, and its effect on the force constants is left out. In our test, r²SCAN gave LiH 1.5 times its measured conductivity, and NaH 3 times a pressed pellet's.", "Wavevectors q are in the reciprocal axes of the conventional cell."], "values": {"conductivity_W_per_m_K": 8.9, "conductivity_by_axis_W_per_m_K": {"a": 9.9, "b": 9.9, "c": 6.8}, "isotopically_pure_conductivity_W_per_m_K": 9.3, "conductivity_in_100_nm_grains_W_per_m_K": 6.1, "conductivity_by_axis_within_one_100_nm_grain_W_per_m_K": {"a": 6.8, "b": 6.8, "c": 4.5}, "frequency_below_which_heat_is_carried_in_100_nm_grains_cm-1": {"50%": 83, "90%": 141}, "percent_of_heat_by_the_lowest_three_branches_in_100_nm_grains": 75, "lattice_thermal_diffusivity_mm2_per_s": 5.5, "isochoric_heat_capacity_MJ_per_m3_K": 1.6, "heat_carriers": {"median_free_path_nm": 40, "median_speed_km_per_s": 2.5, "median_lifetime_ps": 15, "percent_of_heat_capacity_that_carries_half_the_heat": 3.6}, "frequency_below_which_heat_is_carried_cm-1": {"50%": 76, "90%": 133}, "percent_of_heat_by_frequency_cm-1": {"0 to 20": 2, "20 to 40": 13, "40 to 60": 16, "60 to 80": 24, "80 to 100": 21, "100 to 120": 9, "120 to 140": 7, "140 to 160": 4, "over 160": 3}, "percent_of_heat_by_branch": {"1": 24, "2": 30, "3": 28, "4": 5, "5": 6, "6": 5, "7 to 12": 2}, "modes_that_carry_the_most_heat": [{"branch": 3, "at": "q = (1/17, 0, 0)", "equivalent_wavevectors": 6, "frequency_cm-1": 32, "speed_km_per_s": 5.9, "lifetime_ps": 37, "percent_of_heat": 2.3}, {"branch": 3, "at": "q = (1/17, 0, 1/13)", "equivalent_wavevectors": 6, "frequency_cm-1": 36, "speed_km_per_s": 4.8, "lifetime_ps": 43, "percent_of_heat": 1.5}, {"branch": 3, "at": "q = (1/17, 1/17, 1/13)", "equivalent_wavevectors": 12, "frequency_cm-1": 58, "speed_km_per_s": 5.3, "lifetime_ps": 18, "percent_of_heat": 1.2}, {"branch": 2, "at": "q = (1/17, 0, 0)", "equivalent_wavevectors": 6, "frequency_cm-1": 19, "speed_km_per_s": 3.6, "lifetime_ps": 55, "percent_of_heat": 1.2}, {"branch": 2, "at": "q = (0, 1/17, 1/13)", "equivalent_wavevectors": 6, "frequency_cm-1": 21, "speed_km_per_s": 2.8, "lifetime_ps": 84, "percent_of_heat": 1.0}, {"branch": 3, "at": "q = (2/17, 1/17, 0)", "equivalent_wavevectors": 12, "frequency_cm-1": 78, "speed_km_per_s": 4.8, "lifetime_ps": 21, "percent_of_heat": 1.0}, {"branch": 3, "at": "q = (1/17, 1/17, 0)", "equivalent_wavevectors": 6, "frequency_cm-1": 53, "speed_km_per_s": 5.4, "lifetime_ps": 25, "percent_of_heat": 1.0}, {"branch": 3, "at": "q = (0, 0, 1/13)", "equivalent_wavevectors": 2, "frequency_cm-1": 22, "speed_km_per_s": 4.2, "lifetime_ps": 86, "percent_of_heat": 1.0}], "heat_capacity_weighted_anharmonic_linewidth_percent_of_frequency": 0.8, "cubic_forces_at_classical_thermal_displacements_percent_of_harmonic": 19, "four_phonon_percent_of_heat_carrying_phonons_scattering": 13, "tunnelling_percent_of_conductivity": 1}, "structure": {"cell": {"a": 4.24, "c": 4.99}, "sites": [["Sr", "1a", 0, 0, 0], ["Al", "1b", "1/3", "2/3", 0.4578], ["Ge", "1c", "2/3", "1/3", 0.5601], ["H", "1b", "1/3", "2/3", 0.1111]], "relaxed_in": "r²SCAN", "starting_structure": "a calculated one from the Materials Project"}, "ground_state": {"method": "r²SCAN", "program": "our DFT code", "energy_above_hull_meV_per_atom": 0, "magnetic_order": "none"}, "repeats": [{"of": "the phonons' Boltzmann equation", "report": ["Lattice thermal conductivity at 300 K: 8.86 W/(m K), as a mean over directions. phono3py solved the phonons' Boltzmann equation with three-phonon and isotope scattering, and FourPhonon's rates of four-phonon scattering. The force constants were fitted to the forces of VASP's r²SCAN in 150 randomly displaced supercells, with Born charges found by perturbation theory in our DFT code with r²SCAN. VASP repeated the displaced supercells, on our DFT code's structure, and its restoring forces differ by 0.3%. The whole fit was made again, to its forces alone.", "It is 9.87 in the plane of a and b, and 6.83 along c.", "The heat capacity is 1.60 MJ/(m³ K). In displacements as large as classical thermal motion's, the cubic forces are 19% of the harmonic ones. The strongest bonds set that figure, which says little of a loosely held atom. Over all the modes, most of which carry little heat, the phonons' widths are on average 0.8% of their frequencies. Four-phonon collisions make 13% of the scattering of those that carry the heat.", "Half of the heat is carried by phonons below 76 cm⁻¹, and nine tenths below 133, in a spectrum that reaches 1382 and whose widest gap runs from 362 to 826. Half is carried by free paths of over 40 nm, in modes that hold 3.5% of the heat capacity. Half is carried by phonons that are faster than 2.5 km/s, and half by those that live longer than 15 ps. These medians follow whichever modes still carry the heat, so more scattering can raise them.", "It would be 17% higher without four-phonon scattering, 5% higher with one isotope of each element, and 1% lower by relaxation times, which treat every collision as resisting the flow. Tunnelling between modes gives 1% of it, or 0.05 W/(m K), which is left out of the shares of the heat above. Our own correction for the longest sound waves, which phono3py's mesh samples poorly, gives 5% of it. In grains of 100 nm, whose walls scatter every phonon, it is 6.07 W/(m K), or 69% as much.", "Hydrogen's zero-point motion is large, and its effect on the force constants is left out. In our test, r²SCAN gave LiH 1.5 times its measured conductivity, and NaH 3 times a pressed pellet's.", "Any Born charges are our DFT code's, and the same programs solved the Boltzmann equation for both."], "run_times": {"this_calculation": ["phono3py and FourPhonon, phonon Boltzmann transport with three-phonon scattering and randomly sampled four-phonon processes, after a fit of force constants to given forces (4 atoms, 3,757 three-phonon q-points): 3.7 min on 16 vCPUs (AMD EPYC)."]}}], "notes_on_the_results": {"notes": ["The conductivity would be 17% higher without four-phonon scattering, and 1% lower in the relaxation-time approximation.", "Our own correction for the longest sound waves, which phono3py's mesh samples poorly, gives 5% of the conductivity.", "By the fitted force constants, the lowest optical mode at Γ is 120 cm⁻¹, moving the atoms mostly along c, with 55% of its kinetic energy on Ge and 45% on Sr; and the lowest mode of the waves that double the cell, at L, is 81 cm⁻¹, moving the atoms mostly along c, with 52% of its kinetic energy on Sr and 43% on Ge. A mode can be low because its atoms are heavy, so these shares needn't show which atom is held most loosely.", "A separate calculation of its harmonic spectrum, by frozen waves, found no imaginary mode at its own wavevectors.", "The remaining notes are on the crystal's structure and ground state.", "At its size, the gap in r²SCAN is typically 20 to 40% too narrow, by our tests, and can be under half the real one."]}, "run_times": {"this_property": ["Our DFT code, r²SCAN single point, 148 runs: from 7 s (16 atoms, 24 k-points) to 22 s (32 atoms, 12 k-points) on 4 vCPUs (AMD EPYC), summing to 32 min.", "Our DFT code, r²SCAN single point, 6 runs (32 atoms): from 11 s (18 k-points) to 17 s (36 k-points) on 16 vCPUs (AMD EPYC), summing to 81 s.", "Our DFT code, r²SCAN DFPT permittivity and Born charges with their ground state (4 atoms, 243 k-points, 10×10×10 k-mesh for the density and further k-points of its own for the field's response): 41 s on 4 vCPUs (AMD EPYC).", "phono3py and FourPhonon, phonon Boltzmann transport with three-phonon scattering and randomly sampled four-phonon processes, after a fit of force constants to given forces (4 atoms, 3,757 three-phonon q-points): 4.2 min on 16 vCPUs (AMD EPYC)."]}}